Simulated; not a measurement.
{"material": "amorphous SiO₂/largely crystalline HfO₂ with an oxide layer of 50% Ag and 50% Sr, at 10.9×10¹⁴ cations/cm²", "family": "thinner and thicker dipole layers between amorphous silica and largely crystalline hafnia", "design": {"dopant": "Ag", "codopant": "Sr", "share": 50, "cations": 12}, "added_cations_1e14_per_cm2": {"Ag": 5.44, "Sr": 5.44}, "method": "Learned potentials made this structure. NEP89 quenched the two films, and PET-MAD relaxed them, and then, with every mass set to 25 u, melted the middle of the stack at 5000 K, held it at 3200 K for 4.5 ps, cooled it to 1400 K in 9 ps and then to 100 K, and relaxed it. r²SCAN at 500 eV (PAW, Γ point, dipole correction) then relaxed it for up to 12 steps, towards 0.12 eV/Å. Atoms tagged 0 stayed where the potentials put them, and those tagged 2 moved as one body. The undoped stacks' and crystalline oxides' values were calculated beforehand in the DFT code, with the same PAW files. A threshold shift is the vacuum step of a blank, which is the same stack with a layer of HfO₂, less this stack's. The blank's layer has as many cations as this one. What HSE06 adds to the blank is taken from a blank with eight. No cell was tested for whether bonds still join the silica to the hafnia.", "check_against_measurements": "At this dose the method failed its check. With La, Al and Y, mean shifts from the blank were 0.37 V off, where predicting no shift gives 0.29, though the three came out in the measured order. From the stack with no layer, which wasn't the check's zero, they were 0.20 V off. The measured values were interpolated or scaled from other doses, and the other elements and quantities are unchecked at this one. No measured shift was compared for Ag. Measured with Sr alone, in other stacks: the most negative of five caps of unknown dose (Kirsch et al., Applied Physics Letters, 2008), whose shifts were 0.25 to 0.6 V in size (Sivasubramani et al., VLSI Symposium 2007).", "limits": "There is no silicon channel, gate metal or fixed charge, and the layer was put at the interface by hand. The potentials have no explicit long-range electrostatics. PET-MAD's energies favour large dipoles more than r²SCAN's do, so it probably exaggerates differences between layers. The slab's free faces can set its gap. The melt's height is fixed by an assumed volume for each oxide, which the added thickness mostly repeats.", "note": "This is one small glass. Its step scatters from glass to glass by 0.6 to 1.2 V, depending on the layer, so only the mean of many is a prediction. A state's shares are as the DFT code divides it among the atoms, and another division would give other shares.", "zero_of_the_shifts": "The blank only adds HfO₂ to HfO₂, which should shift nothing, yet its vacuum step lies 0.41 ± 0.05 V from that of the stack with no layer, for an unknown cause. So the zero of these shifts is unsure by about that much, and those from the blank were mostly more negative than the measured ones.", "threshold_shift_of_all_cells_V": {"mean": -1.502, "standard_error": 0.084, "cells": 121, "mean_from_the_stack_with_no_layer": -1.075}, "r2SCAN": {"vacuum_step_hafnia_less_silica_eV": 1.09, "slab_gap_eV": 2.42, "highest_filled_state_shares": {"O": 0.49, "Si": 0.0, "Hf": 0.03, "Sr": 0.01, "Ag": 0.46}, "lowest_empty_state_shares": {"O": 0.38, "Si": 0.02, "Hf": 0.05, "Sr": 0.04, "Ag": 0.51}, "threshold_shift_V": -2.964, "largest_force_left_eV_per_angstrom": 0.106, "dopants": {"Ag": {"effective_coordination_number": 2.4, "oxygen_bond_angstrom": 2.186, "share_of_its_oxygens_on_Si": 0.23, "share_of_its_oxygens_on_Hf": 0.85}, "Sr": {"effective_coordination_number": 5.35, "oxygen_bond_angstrom": 2.524, "share_of_its_oxygens_on_Si": 0.43, "share_of_its_oxygens_on_Hf": 0.61}}, "Si_O_Si_bridges": 45, "oxygens_on_one_Si": 6, "O_O_bonds": 0}, "structure_from_the_learned_potentials": {"cell_angstrom": [10.5, 10.5, 30.0], "elements": "O O O O Si O O Si O Si O Si O O O O O Si Si O O Si Si Si O Si O O O Si O O O Si Si O O O Si O Si O O Si O Si O O Si O O O O O Si O O O O O O Si O Si Si O O O Si O O Si O O Hf O O O O O Hf O Hf Hf O O O Hf Hf O Hf Hf O O Hf Hf O O O O O O O O O Hf O O Hf Hf O O O O O O O Hf O O O Hf Hf Hf O Hf Hf O O O Hf O O O Hf O O O Hf O Hf O Hf O O Sr Ag Sr O Ag O O O O Sr Ag Sr Ag Ag Sr Ag O Sr O O", "tags": "111010101100111010101010011111110101000001110000000000011001110011110001112212122212112122222111111122121221212212112121112111222212211221112122111111111111111111111", "positions_angstrom": [[0.872, 7.312, 9.897], [7.949, 8.002, 10.057], [10.012, 4.235, 10.847], [5.884, 2.443, 5.603], [9.822, 2.693, 10.743], [0.564, 1.267, 5.518], [7.212, 0.91, 12.08], [8.22, 1.629, 8.403], [8.748, 5.924, 9.413], [3.152, 4.746, 10.973], [4.979, 0.571, 7.369], [3.121, 4.092, 7.786], [5.334, 9.553, 12.386], [0.946, 9.892, 9.738], [4.719, 4.865, 11.369], [8.508, 2.124, 5.364], [5.129, 6.715, 13.152], [9.2, 8.319, 5.98], [1.588, 8.518, 9.123], [8.0, 7.351, 5.374], [5.588, 0.594, 10.081], [5.835, 0.018, 8.622], [5.547, 6.246, 11.671], [1.862, 1.843, 8.88], [3.276, 1.653, 5.734], [4.527, 7.918, 9.095], [8.537, 2.113, 9.891], [3.075, 4.803, 9.272], [9.809, 6.84, 11.846], [1.014, 7.046, 11.965], [9.81, 10.245, 11.718], [1.317, 6.84, 13.556], [7.012, 6.582, 7.652], [8.514, 6.663, 10.915], [3.934, 6.487, 6.273], [3.168, 8.665, 9.513], [9.583, 1.3, 7.6], [5.411, 6.386, 5.579], [4.66, 1.943, 6.553], [0.157, 7.94, 5.331], [6.974, 6.236, 6.05], [9.461, 2.172, 12.286], [3.162, 1.68, 9.805], [8.772, 0.694, 12.551], [1.915, 0.639, 7.789], [9.534, 1.0, 5.997], [1.792, 3.168, 7.918], [2.84, 7.321, 5.414], [8.152, 7.243, 8.612], [7.395, 0.229, 8.215], [2.162, 9.77, 5.528], [4.149, 7.168, 7.715], [7.429, 4.682, 5.732], [3.195, 5.057, 6.498], [1.643, 8.293, 5.911], [4.489, 1.526, 12.143], [5.121, 7.122, 10.365], [9.048, 9.944, 5.729], [7.467, 2.858, 7.645], [7.21, 6.011, 11.686], [2.627, 3.352, 11.631], [5.676, 0.437, 11.706], [4.41, 3.12, 7.642], [1.981, 0.748, 6.143], [3.057, 1.796, 11.439], [0.604, 2.053, 9.9], [5.674, 8.929, 8.626], [1.914, 0.722, 11.937], [7.337, 3.072, 6.037], [9.196, 7.953, 7.583], [1.437, 8.235, 7.508], [0.885, 10.06, 11.354], [2.24, 5.686, 18.88], [0.232, 5.66, 20.522], [2.236, 0.481, 24.241], [0.484, 6.88, 24.665], [9.201, 3.63, 18.913], [2.24, 9.728, 22.657], [8.92, 0.789, 19.85], [5.737, 9.735, 22.653], [9.236, 0.482, 24.239], [5.737, 7.208, 22.854], [5.098, 9.523, 16.91], [5.736, 0.485, 24.237], [4.112, 8.394, 21.002], [10.138, 6.231, 17.495], [5.736, 1.958, 22.847], [9.276, 9.526, 20.513], [7.488, 8.322, 23.137], [7.487, 4.44, 24.61], [5.736, 5.735, 24.242], [0.488, 3.068, 23.139], [3.988, 4.439, 24.614], [0.39, 3.134, 21.003], [8.77, 0.588, 16.126], [0.444, 7.024, 19.083], [2.149, 5.909, 11.416], [7.532, 8.534, 20.999], [10.276, 1.367, 17.291], [7.27, 5.801, 20.213], [0.487, 4.438, 24.61], [9.237, 7.203, 22.844], [5.69, 3.311, 18.738], [7.49, 6.882, 24.664], [0.582, 8.527, 21.003], [7.488, 3.072, 23.136], [2.237, 7.201, 22.851], [4.508, 5.609, 16.795], [3.986, 8.32, 23.141], [8.935, 4.64, 20.579], [7.487, 9.69, 24.612], [0.485, 9.687, 24.608], [7.448, 3.315, 21.074], [2.237, 1.951, 22.849], [9.97, 9.408, 16.121], [3.846, 3.457, 20.966], [3.985, 6.88, 24.669], [5.876, 7.549, 20.362], [9.238, 1.954, 22.849], [8.225, 2.435, 15.626], [4.698, 5.95, 19.897], [2.457, 9.525, 20.338], [3.986, 3.071, 23.139], [5.565, 5.95, 15.105], [7.1, 10.216, 16.862], [2.009, 4.273, 20.373], [2.236, 5.731, 24.242], [5.736, 4.486, 22.655], [3.986, 1.631, 24.665], [3.988, 9.689, 24.614], [3.726, 6.873, 18.122], [7.486, 1.632, 24.662], [9.234, 9.731, 22.654], [1.769, 3.023, 18.799], [5.695, 4.246, 20.457], [9.238, 4.48, 22.653], [0.487, 1.629, 24.668], [2.08, 8.22, 18.856], [10.427, 1.935, 19.208], [3.778, 10.189, 18.751], [9.236, 5.734, 24.236], [1.117, 0.333, 19.704], [0.488, 8.317, 23.136], [2.239, 4.48, 22.658], [5.563, 8.001, 18.464], [8.272, 7.734, 16.874], [4.717, 2.154, 15.182], [0.442, 5.204, 8.982], [9.413, 8.349, 18.944], [6.956, 9.226, 14.09], [4.051, 0.221, 15.707], [7.438, 5.716, 15.508], [5.518, 4.014, 14.609], [1.477, 8.689, 11.99], [1.697, 10.166, 17.133], [0.518, 4.263, 17.226], [3.592, 8.682, 13.852], [3.534, 3.578, 17.458], [0.31, 8.108, 14.795], [7.454, 3.91, 17.25], [4.739, 1.479, 18.926], [3.446, 8.233, 16.663], [7.825, 3.794, 13.776], [5.765, 8.087, 15.54], [8.72, 0.202, 14.062]]}, "structure_after_r2SCAN": {"cell_angstrom": [10.5, 10.5, 30.0], "elements": "O O O O Si O O Si O Si O Si O O O O O Si Si O O Si Si Si O Si O O O Si O O O Si Si O O O Si O Si O O Si O Si O O Si O O O O O Si O O O O O O Si O Si Si O O O Si O O Si O O Hf O O O O O Hf O Hf Hf O O O Hf Hf O Hf Hf O O Hf Hf O O O O O O O O O Hf O O Hf Hf O O O O O O O Hf O O O Hf Hf Hf O Hf Hf O O O Hf O O O Hf O O O Hf O Hf O Hf O O Sr Ag Sr O Ag O O O O Sr Ag Sr Ag Ag Sr Ag O Sr O O", "tags": "111010101100111010101010011111110101000001110000000000011001110011110001112212122212112122222111111122121221212212112121112111222212211221112122111111111111111111111", "positions_angstrom": [[0.854, 7.284, 9.852], [7.953, 7.965, 10.067], [9.791, 4.182, 11.023], [5.884, 2.443, 5.603], [9.77, 2.633, 10.801], [0.564, 1.267, 5.518], [7.2, 0.855, 12.06], [8.22, 1.629, 8.403], [8.775, 5.909, 9.375], [3.165, 4.694, 10.979], [4.979, 0.571, 7.369], [3.121, 4.092, 7.786], [5.329, 9.462, 12.241], [0.983, 9.878, 9.721], [4.734, 4.796, 11.328], [8.508, 2.124, 5.364], [5.105, 6.691, 13.048], [9.2, 8.319, 5.98], [1.593, 8.484, 9.12], [8.0, 7.351, 5.374], [5.588, 0.641, 10.054], [5.835, 0.018, 8.622], [5.558, 6.183, 11.609], [1.862, 1.843, 8.88], [3.276, 1.653, 5.734], [4.536, 7.902, 9.096], [8.522, 2.071, 9.9], [3.098, 4.769, 9.278], [9.821, 6.789, 11.822], [1.014, 6.989, 12.009], [9.771, 10.16, 11.589], [1.346, 6.713, 13.555], [7.012, 6.582, 7.652], [8.526, 6.605, 10.894], [3.934, 6.487, 6.273], [3.172, 8.62, 9.535], [9.583, 1.3, 7.6], [5.411, 6.386, 5.579], [4.66, 1.943, 6.553], [0.157, 7.94, 5.331], [6.974, 6.236, 6.05], [9.493, 2.019, 12.303], [3.138, 1.638, 9.816], [8.752, 0.56, 12.507], [1.915, 0.639, 7.789], [9.534, 1.0, 5.997], [1.792, 3.168, 7.918], [2.84, 7.321, 5.414], [8.152, 7.243, 8.612], [7.395, 0.229, 8.215], [2.162, 9.77, 5.528], [4.149, 7.168, 7.715], [7.429, 4.682, 5.732], [3.195, 5.057, 6.498], [1.643, 8.293, 5.911], [4.459, 1.444, 12.138], [5.158, 7.03, 10.284], [9.048, 9.944, 5.729], [7.467, 2.858, 7.645], [7.216, 5.942, 11.637], [2.62, 3.307, 11.634], [5.667, 0.387, 11.672], [4.41, 3.12, 7.642], [1.981, 0.748, 6.143], [3.03, 1.74, 11.451], [0.59, 2.168, 9.882], [5.674, 8.931, 8.638], [1.855, 0.688, 11.919], [7.337, 3.072, 6.037], [9.196, 7.953, 7.583], [1.437, 8.235, 7.508], [0.861, 9.991, 11.339], [2.21, 5.746, 18.652], [0.158, 5.69, 20.204], [2.166, 0.506, 23.95], [0.413, 6.904, 24.374], [9.202, 3.662, 18.626], [2.169, 9.753, 22.365], [8.969, 0.734, 19.485], [5.667, 9.76, 22.362], [9.165, 0.507, 23.948], [5.666, 7.233, 22.563], [5.107, 9.563, 16.772], [5.666, 0.51, 23.946], [4.03, 8.402, 20.704], [10.271, 6.342, 17.081], [5.666, 1.983, 22.556], [9.161, 9.482, 20.242], [7.417, 8.347, 22.846], [7.417, 4.464, 24.319], [5.666, 5.759, 23.951], [0.418, 3.092, 22.848], [3.917, 4.464, 24.322], [0.353, 3.153, 20.708], [8.79, 0.504, 15.978], [0.426, 7.053, 18.773], [2.092, 5.827, 11.355], [7.422, 8.562, 20.73], [10.288, 1.445, 16.998], [7.211, 5.815, 19.949], [0.416, 4.462, 24.319], [9.167, 7.228, 22.553], [5.62, 3.378, 18.42], [7.419, 6.907, 24.373], [0.53, 8.619, 20.69], [7.417, 3.096, 22.845], [2.166, 7.225, 22.56], [4.384, 5.61, 16.541], [3.915, 8.345, 22.85], [8.875, 4.658, 20.293], [7.416, 9.714, 24.321], [0.415, 9.712, 24.316], [7.392, 3.319, 20.768], [2.166, 1.975, 22.558], [10.001, 9.367, 16.07], [3.79, 3.453, 20.675], [3.914, 6.905, 24.378], [5.804, 7.518, 20.123], [9.167, 1.978, 22.558], [8.174, 2.265, 15.273], [4.623, 5.94, 19.641], [2.389, 9.54, 20.095], [3.916, 3.096, 22.847], [5.578, 5.89, 14.964], [7.108, 10.184, 16.719], [1.97, 4.311, 20.1], [2.166, 5.756, 23.951], [5.666, 4.511, 22.364], [3.916, 1.655, 24.374], [3.918, 9.714, 24.323], [3.677, 6.915, 17.869], [7.415, 1.657, 24.371], [9.164, 9.756, 22.363], [1.738, 3.109, 18.488], [5.63, 4.245, 20.172], [9.167, 4.505, 22.362], [0.416, 1.654, 24.377], [2.037, 8.284, 18.56], [10.446, 1.97, 18.933], [3.872, 10.174, 18.434], [9.166, 5.758, 23.945], [1.292, 0.478, 19.348], [0.417, 8.342, 22.845], [2.168, 4.504, 22.366], [5.532, 7.967, 18.218], [8.178, 7.671, 16.7], [4.815, 2.135, 14.946], [0.48, 5.072, 9.243], [9.269, 8.204, 18.759], [7.006, 9.03, 13.927], [4.127, 0.201, 15.437], [7.448, 5.622, 15.406], [5.574, 3.996, 14.327], [1.45, 8.625, 11.982], [1.765, 10.287, 16.89], [0.601, 4.352, 16.866], [3.624, 8.645, 13.864], [3.469, 3.549, 17.086], [0.372, 7.948, 14.884], [7.468, 3.704, 16.992], [4.724, 1.524, 18.584], [3.434, 8.282, 16.395], [7.92, 3.834, 13.574], [5.789, 8.005, 15.386], [8.76, -0.076, 13.952]]}, "run_times": ["melt and quench of 2 cells with the learned potential PET-MAD, 64 runs (165 atoms): 2,866 to 7,043 s each on 4 vCPUs (AMD EPYC, Intel Xeon).", "r²SCAN relaxation, 124 runs (165 atoms): 115 to 1,288 s each on 16 vCPUs (AMD EPYC, Intel Xeon).", "HSE06 single point, 4 runs (165 atoms): 513 to 999 s each on 16 vCPUs (AMD EPYC, Intel Xeon)."]}